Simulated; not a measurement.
{"formula": "La4Ge2N", "space_group": "P2_1/m", "property": "relaxed structure and formation energy", "method": {"name": "r²SCAN", "program": "dft", "known_error": "On alloys and other crystals with few anions or none in our tests, it missed measured formation enthalpies by 0.05 eV per atom and volumes by 1.5% on average. Its competing phases and elements may have used any of our builds. Put on one zero, their energies agreed within 0.13 meV per atom in nine of ten, but about one magnetic run in fifty ended in another state."}, "notes": ["A learned potential took the relaxation's first steps, and DFT finished it. No distortion of lower symmetry was looked for, except any that an order of spins or orbitals brings, so the crystal may be unstable against one.", "The hull is built from a list of measured and predicted phases of these elements, in the same method. Most of those were relaxed by a learned potential and then loosely by DFT, which in a few left the potential's cell as it was.", "The states at the Fermi level are averaged over about 0.1 eV.", "A label such as La1 counts that element's sites, in the structure's order.", "The formation energy is relative to double hcp La, diamond Ge and N₂ molecules.", "Our list of phases has no other structure of this formula, so none was compared.", "r²SCAN can give a metal moments that are too large, or that the real one lacks, and can choose the wrong order."], "caution": "Some of these results are doubtful; see the notes after them.", "values": {"formation_energy_eV_per_atom": -1.045, "energy_above_hull_meV_per_atom": 50, "cohesive_energy_eV_per_atom": 5.08, "band_gap_eV": 0.0, "states_at_fermi_level_per_eV_per_atom": 0.18, "unenhanced_sommerfeld_coefficient_mJ_per_K2_per_mol_of_atoms": 0.43, "density_g_per_cm3": 5.8, "volume_Å3_per_atom": 29.23, "magnetic_order": "ferromagnetic", "kind_of_order_is_decided_in_this_method": false, "net_moment_μB_per_formula_unit": 0.87, "dimensions_of_bonding": 3, "is_polar": false, "nearest_neighbours_Å": {"La–N": 2.32, "La–Ge": 3.06}, "neighbours": {"La1": "1 N at 2.38 Å, 4 Ge (1 at 3.06, 1 at 3.21 and 2 at 3.67 Å) and 3 La (2 at 3.86 and 1 at 4.00 Å)", "La2": "1 N at 2.34 Å, 4 Ge (1 at 3.12, 1 at 3.27 and 2 at 3.71 Å) and 5 La (2 at 3.85, 1 at 4.00 and 2 at 4.02 Å) [1 more Ge at 4.38 Å]", "La3": "1 N at 2.32 Å, 4 Ge at 3.17 to 3.26 Å and 4 La at 3.42 to 3.86 Å", "Ge1": "8 La (6 at 3.06 to 3.25 and 2 at 3.71 Å) [1 more La at 4.38 Å]", "Ge2": "8 La (6 at 3.18 to 3.27 and 2 at 3.67 Å)", "N": "4 La (2 at 2.32, 1 at 2.34 and 1 at 2.38 Å) [NLa₄ tetrahedron, angles 95 to 116°]"}, "lowest_mixture_of_other_formulas": [{"formula": "La4Ge3", "space_group": "I-43d", "share_of_atoms": 0.667, "formation_energy_eV_per_atom": -0.974, "structure_is_by_analogy": true}, {"formula": "La4N3", "space_group": "R-3m", "share_of_atoms": 0.333, "formation_energy_eV_per_atom": -1.336, "structure_is_from": "OQMD"}], "energy_above_that_mixture_meV_per_atom": 50}, "structure": {"cell": {"a": 7.117, "b": 6.887, "c": 8.782, "beta": 108.07}, "sites": [["La", "2e", 0.0648, 0.25, 0.3694], ["La", "2e", 0.0767, 0.25, 0.917], ["La", "4f", 0.4866, 0.0015, 0.2527], ["Ge", "2e", 0.7228, 0.25, 0.0552], ["Ge", "2e", 0.7483, 0.25, 0.5618], ["N", "2e", 0.2548, 0.25, 0.1897]], "relaxed_in": "r²SCAN", "before_relaxation": {"source": "a calculated one from the Alexandria database", "space_group": "P2_1/m", "cell": {"a": 7.085, "b": 6.888, "c": 8.819, "beta": 108.31}, "sites": [["La", "2e", 0.0635, 0.25, 0.3675], ["La", "2e", 0.0764, 0.25, 0.9182], ["La", "4f", 0.4877, 0.0009, 0.2541], ["Ge", "2e", 0.7188, 0.25, 0.0543], ["Ge", "2e", 0.7511, 0.25, 0.5623], ["N", "2e", 0.255, 0.25, 0.1901]]}}, "notes_on_the_results": {"notes": ["The magnetic order is undecided, since a rougher run with opposed spins, which are slight within the atomic spheres, ended near or below parallel spins and wasn't followed up.", "It has no gap, as the valence and conduction bands overlap, by at least 0.47 eV."]}, "run_times": {"relaxation_and_ground_state": ["The learned potential PET-MAD, first guess at the structure, which DFT may not use (14 atoms): 12 s on 4 vCPUs (Intel Xeon).", "r²SCAN single point (14 atoms, 24 k-points, spin-polarised): 39 s on 4 vCPUs (Intel Xeon).", "r²SCAN single point, 12 runs: from 13 s (14 atoms, 120 k-points, light settings) to 85 s (14 atoms, 252 k-points, spin-polarised) on 16 vCPUs, summing to 7.3 min.", "r²SCAN relaxation, 2 runs (14 atoms, 96 k-points, 6 steps): 14 s and 42 s (spin-polarised) on 16 vCPUs (AMD EPYC).", "r²SCAN single point with band energies, 3 runs (14 atoms, 252 k-points, spin-polarised): from 33 s (bands at 20 k-points) to 2.4 min (bands at 178 k-points) on 16 vCPUs, summing to 4.5 min.", "Together these used 3.5 vCPU-hours."]}}